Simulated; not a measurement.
{"material": "NbB₂ on GaN(0001)", "family": "contacts to nitride semiconductors", "design": {"semiconductor": "GaN", "face": "(0001)", "contact": "NbB2"}, "name": "NbB₂ on GaN(0001)", "semiconductor": "GaN", "semiconductor_face": "(0001)", "contact": "NbB2", "contact_structure": "AlB₂ type", "contact_space_group": "P6/mmm", "spin": "none, so any magnetic order is left out", "terminating_element": null, "segregated_element": null, "method": "Periodic cells of alternating semiconductor and contact, each with two interfaces and its own orientation of the contact, which takes the strain. The learned potential PET-MAD chose each cell's endings and arrangement. Our DFT code then relaxed all but the semiconductor's middle in r²SCAN (PAW, 480 eV). A barrier joins r²SCAN's Fermi level to the bulk's HSE06 band edges through the electrostatic potential in that middle, with spin–orbit coupling in the valence edge. It is the named face's, and the interface energy is the mean of that face's and the opposite one's. The interface energy is against the bulk semiconductor and the strained contact, whose strain energy is the learned potential's, at the chemical potentials given, which are in the middle of any range that is left free, and against the pure element for any added atoms. That with no reservoir has each cell at the potentials that favour it least, of those that the two crystals allow. A relaxation has settled once its forces are under 0.12 eV/Å and the next step promises under 0.03 eV, or once they are under 0.35 eV/Å and two steps have gained under 0.03 eV.", "check_against_measurements": {"summary": "This method failed its comparison with measurements on such contacts. Against published electron barriers of 13 contacts on GaN and AlN, it was 1.16 eV off (root mean square), though studies of n-type and p-type layers differ by more than that among themselves. Within one study, the difference between two contacts was 1.00 eV off, which is worse than the 0.42 eV of predicting none. AlGaN₂, BN, most compounds and interface energies are unchecked. That comparison came before the search was made to favour stoichiometric faces, and a rerun of most of its cases was still worse than predicting none. The calculated gaps of GaN and AlN are 3.15 and 5.61 eV, against a measured 3.43 (Liu et al., MRS Proceedings) and 6.02 (Physical Review B 82, 075208, 2010). So these values are this method's, and aren't known to be a real contact's.", "properties": {}}, "notes": ["with one cell, the barrier is that of the arrangement found, and another search could give a different one", "on this polar face the barrier is rough, as the potential's slope in the semiconductor's middle is followed in a straight line to the face", "every interface is clean and at 0 K; the search lets the outer 3 to 4 Å of each crystal mix, which for a reactive metal can take up most or all of the contact, as that may be only 11 Å thick", "the search is short and can miss the lowest arrangement, and the barriers have no image lowering or band bending", "the k-mesh is shifted to leave out the zone's centre, so states at a band's very edge aren't sampled; a negative barrier means that the Fermi level lies in the band, and its size is rough", "VASP supplied the band edges' small steps from the k-mesh to the true extrema, and the spin–orbit shift", "in choosing the cells, any more or less N than a stoichiometric face has was priced at whichever end of the semiconductor's range of chemical potentials favours it least", "the search could add or remove outer atoms, so the element that meets the contact needn't be the one that usually ends this face"], "caution": "Some of these results are doubtful; see the notes after them.", "electron_barrier_eV": 1.88, "hole_barrier_eV": 1.28, "hse06_band_gap_eV": 3.15, "interface_energy_J_per_m2": 0.38, "interface_energy_with_no_reservoir_J_per_m2": 2.01, "values_are": "means over the cells", "cells_without_a_result": 0, "barrier_standard_error_eV": 0.27, "barrier_standard_error_is": "from the 0.27 eV by which such a contact's cells usually scatter", "chemical_potentials_against_the_elements_eV": {"Ga": -0.65, "N": -0.65, "Nb": -1.13, "B": -0.57}, "cells": [{"contact_face": "(0001)", "contact_strains_percent": [2.8, 2.8], "area_angstrom2": 26.4, "formula": "B24Ga24N27Nb15", "electron_barrier_eV": 1.88, "hole_barrier_eV": 1.28, "interface_energy_J_per_m2": 0.38, "rough_electron_barrier_at_the_opposite_face_eV": 1.01, "k_mesh": [6, 6, 1], "largest_force_eV_per_angstrom": 0.076, "relaxation_settled": true, "thickest_mixed_layer_angstrom": 0.0, "contact_atoms": 39, "contact_atoms_over_3.6_angstrom_from_the_semiconductors": 27, "structure_from_the_learned_potential": {"lattice_angstrom": [[0.0, 5.523, 0.0], [-4.783, -2.761, 0.0], [1.579, -0.916, 37.142]], "species": ["B", "B", "B", "B", "B", "B", "Nb", "Nb", "Nb", "N", "N", "N", "Ga", "Ga", "Ga", "N", "N", "N", "Ga", "Ga", "Ga", "N", "N", "N", "Ga", "Ga", "Ga", "N", "N", "N", "Ga", "Ga", "Ga", "N", "N", "N", "Ga", "Ga", "Ga", "N", "N", "N", "Ga", "Ga", "Ga", "N", "N", "N", "Ga", "Ga", "Ga", "N", "N", "N", "Ga", "Ga", "Ga", "N", "N", "N", "Nb", "Nb", "Nb", "B", "B", "B", "B", "B", "B", "Nb", "Nb", "Nb", "B", "B", "B", "B", "B", "B", "Nb", "Nb", "Nb", "B", "B", "B", "B", "B", "B", "Nb", "Nb", "Nb"], "cartesian_positions_angstrom": [[-4.774, -0.924, -14.34], [-1.585, -0.924, -14.34], [-3.18, 1.837, -14.34], [-1.585, 0.918, -14.334], [-4.773, 0.918, -14.334], [-3.179, -1.843, -14.334], [-1.583, 2.758, -12.756], [-4.772, -2.764, -12.756], [-3.177, -0.003, -12.756], [-1.588, 2.76, -10.68], [-3.182, -0.001, -10.68], [0.006, -0.001, -10.68], [-1.588, 4.6, -10.041], [-4.776, -0.922, -10.041], [-3.182, 1.839, -10.041], [-4.779, -0.92, -8.109], [-3.185, 1.842, -8.109], [-1.591, 4.603, -8.109], [-3.185, 0.001, -7.452], [-1.591, 2.762, -7.452], [-4.779, 2.762, -7.452], [-3.187, 0.0, -5.513], [0.001, 0.0, -5.513], [-1.593, 2.761, -5.513], [0.002, 1.842, -4.862], [-1.592, -0.92, -4.862], [-3.187, 1.841, -4.862], [0.0, 1.841, -2.917], [-1.594, -0.92, -2.917], [-3.188, 1.841, -2.917], [-3.188, 0.0, -2.277], [0.0, 0.0, -2.277], [-1.594, 2.761, -2.277], [-3.188, 0.0, -0.32], [0.0, 0.0, -0.32], [-1.594, 2.761, -0.32], [0.0, 1.841, 0.32], [-1.594, -0.92, 0.32], [-3.188, 1.841, 0.32], [0.0, 1.841, 2.277], [-1.594, -0.92, 2.277], [-3.188, 1.841, 2.277], [-3.188, 0.0, 2.917], [0.0, 0.0, 2.917], [-1.594, 2.761, 2.917], [-3.19, -0.0, 4.875], [-0.002, -0.0, 4.875], [-1.596, 2.761, 4.875], [-0.001, 1.841, 5.507], [-1.595, -0.921, 5.507], [-3.19, 1.841, 5.507], [-3.191, 1.84, 7.463], [-1.597, -0.921, 7.463], [-0.003, 1.84, 7.463], [-0.003, -0.001, 8.093], [-3.192, -0.001, 8.093], [-1.597, 2.76, 8.093], [-0.005, -0.003, 10.027], [-3.194, -0.003, 10.027], [-1.599, 2.758, 10.027], [-1.602, -0.921, 11.16], [-3.196, 1.839, 11.16], [-0.009, 1.839, 11.16], [-1.602, 0.916, 12.823], [-0.008, 3.677, 12.823], [-3.196, -1.845, 12.822], [-1.602, 2.759, 12.842], [-3.196, -0.003, 12.842], [-0.007, -0.003, 12.842], [-3.195, 1.841, 14.5], [-0.007, 1.841, 14.5], [-1.601, -0.92, 14.5], [-1.602, 0.919, 16.151], [-3.196, -1.842, 16.151], [-0.007, 3.68, 16.151], [-3.196, -0.0, 16.146], [-0.008, -0.0, 16.146], [-1.602, 2.761, 16.146], [-3.194, 1.842, 17.798], [-0.006, 1.842, 17.798], [-1.6, -0.919, 17.798], [-1.601, 0.92, 19.458], [-3.195, -1.841, 19.459], [-0.007, 3.682, 19.459], [-3.195, 0.0, 19.458], [-0.007, 0.0, 19.458], [-1.601, 2.762, 19.458], [-3.194, 1.842, 21.103], [-0.006, 1.842, 21.103], [-1.6, -0.919, 21.103]]}, "structure_relaxed_in_r2scan": {"lattice_angstrom": [[0.0, 5.523, 0.0], [-4.783, -2.761, 0.0], [1.584, -0.92, 36.947]], "species": ["B", "B", "B", "B", "B", "B", "Nb", "Nb", "Nb", "N", "N", "N", "Ga", "Ga", "Ga", "N", "N", "N", "Ga", "Ga", "Ga", "N", "N", "N", "Ga", "Ga", "Ga", "N", "N", "N", "Ga", "Ga", "Ga", "N", "N", "N", "Ga", "Ga", "Ga", "N", "N", "N", "Ga", "Ga", "Ga", "N", "N", "N", "Ga", "Ga", "Ga", "N", "N", "N", "Ga", "Ga", "Ga", "N", "N", "N", "Nb", "Nb", "Nb", "B", "B", "B", "B", "B", "B", "Nb", "Nb", "Nb", "B", "B", "B", "B", "B", "B", "Nb", "Nb", "Nb", "B", "B", "B", "B", "B", "B", "Nb", "Nb", "Nb"], "cartesian_positions_angstrom": [[-4.778, -0.922, -14.322], [-1.59, -0.922, -14.322], [-3.184, 1.839, -14.322], [-1.59, 0.919, -14.318], [-4.779, 0.919, -14.318], [-3.184, -1.842, -14.318], [-1.591, 2.761, -12.807], [-4.78, -2.762, -12.807], [-3.185, -0.001, -12.807], [-1.591, 2.76, -10.684], [-3.185, -0.001, -10.684], [0.003, -0.001, -10.684], [-1.591, 4.601, -10.057], [-4.779, -0.922, -10.057], [-3.185, 1.84, -10.057], [-4.781, -0.921, -8.098], [-3.187, 1.841, -8.098], [-1.593, 4.602, -8.098], [-3.187, -0.0, -7.46], [-1.593, 2.761, -7.46], [-4.781, 2.761, -7.46], [-3.188, -0.0, -5.508], [0.001, -0.0, -5.508], [-1.593, 2.761, -5.508], [0.001, 1.841, -4.868], [-1.593, -0.921, -4.868], [-3.188, 1.841, -4.868], [0.0, 1.841, -2.917], [-1.594, -0.92, -2.917], [-3.188, 1.841, -2.917], [-3.188, 0.0, -2.277], [0.0, 0.0, -2.277], [-1.594, 2.761, -2.277], [-3.188, 0.0, -0.32], [0.0, 0.0, -0.32], [-1.594, 2.761, -0.32], [0.0, 1.841, 0.32], [-1.594, -0.92, 0.32], [-3.188, 1.841, 0.32], [0.0, 1.841, 2.277], [-1.594, -0.92, 2.277], [-3.188, 1.841, 2.277], [-3.188, 0.0, 2.917], [0.0, 0.0, 2.917], [-1.594, 2.761, 2.917], [-3.191, 0.0, 4.866], [-0.002, 0.0, 4.866], [-1.596, 2.761, 4.866], [-0.002, 1.841, 5.515], [-1.597, -0.92, 5.515], [-3.191, 1.841, 5.515], [-3.193, 1.841, 7.463], [-1.598, -0.92, 7.463], [-0.004, 1.841, 7.463], [-0.004, -0.0, 8.111], [-3.193, -0.0, 8.111], [-1.599, 2.761, 8.111], [-0.006, -0.0, 10.041], [-3.195, -0.0, 10.041], [-1.6, 2.761, 10.041], [-1.606, -0.918, 11.199], [-3.2, 1.843, 11.199], [-0.011, 1.843, 11.199], [-1.602, 0.92, 12.794], [-0.007, 3.682, 12.794], [-3.196, -1.841, 12.794], [-1.601, 2.761, 12.824], [-3.196, -0.0, 12.824], [-0.007, -0.0, 12.824], [-3.189, 1.837, 14.452], [-0.001, 1.837, 14.452], [-1.595, -0.924, 14.452], [-1.602, 0.92, 16.084], [-3.196, -1.841, 16.084], [-0.008, 3.682, 16.084], [-3.192, -0.003, 16.06], [-0.003, -0.003, 16.06], [-1.597, 2.759, 16.06], [-3.191, 1.838, 17.696], [-0.003, 1.838, 17.696], [-1.597, -0.923, 17.696], [-1.602, 0.92, 19.337], [-3.196, -1.841, 19.337], [-0.008, 3.681, 19.337], [-3.192, -0.003, 19.341], [-0.003, -0.003, 19.341], [-1.597, 2.758, 19.341], [-3.195, 1.84, 20.947], [-0.006, 1.84, 20.947], [-1.601, -0.921, 20.947]]}}], "notes_on_the_results": {"notes": ["in cell 1 the two interfaces together hold much more N than the semiconductor's formula gives, as the search could add and remove atoms; a real contact with less N to draw on could have another barrier", "the search could add or remove atoms at the chemical potentials given, as if from a reservoir, and the interface energy includes what that gained; had the two crystals been their only source, with pure elements left over, the same cells would give 2.01 J/m², or less if those elements reacted in turn"]}, "run_times": ["structure search with the learned potential PET-MAD, 3 runs (90 to 211 atoms): 439 to 941 s each on 16 vCPUs (AMD EPYC, Intel Xeon).", "r²SCAN relaxation in our DFT code (90 atoms): 212 s on 16 vCPUs (AMD EPYC).", "r²SCAN single point in our DFT code (90 atoms): 321 s on 16 vCPUs (Intel Xeon)."]}